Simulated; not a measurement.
{"formula": "RbI3", "space_group": "Pnma", "property": "lattice thermal conductivity", "of": {"temperature_K": 300}, "method": {"name": "the phonons' Boltzmann equation with three-phonon, four-phonon and isotope scattering, and wave-like tunnelling between branches, on forces from r²SCAN+rVV10", "program": "The DFT code, phono3py 4.13 and FourPhonon 1.3, with our own scripts for the force constants", "known_error": "In our test of r²SCAN near 300 K on 7 crystals with such strongly damped phonons, it was typically a factor of 1.4 from the measured value, and mostly too low."}, "notes": ["The conductivity is a mean over directions, for the perfect lattice as it is at 0 K, whether or not that survives to this temperature.", "The force constants were fitted to the forces in 86 randomly displaced supercells, with Born charges found by perturbation theory with r²SCAN.", "The strongest bonds set the cubic forces' share, which says little of a loosely held atom.", "The carriers' medians are weighted by the heat that each mode carries, and that of the free path needn't be the product of the other two. These medians follow whichever modes still carry the heat, so more scattering can raise them.", "Branches are counted from the lowest at each wavevector.", "The phonons' mesh has 441 wavevectors, and a listed mode's share of the heat is that of all its equivalent wavevectors together. The modes nearest Γ also stand for the longer waves that the mesh misses, so their shares, and those of the lowest frequencies, depend on the mesh.", "Tunnelling between branches is in the conductivity, and is left out of the shares of the heat and of the medians.", "An element's sites are numbered in the order in which the structure lists them.", "Wavevectors q are in the reciprocal axes of the conventional cell.", "The values leave out spin–orbit coupling.", "The remaining notes are on the crystal's structure and ground state.", "The gap of a halide in r²SCAN+rVV10 is typically 25 to 35% too narrow, by our tests.", "With spin–orbit coupling a gap in r²SCAN+rVV10 is usually too narrow, so it needn't be nearer the real one than the gap without."], "caution": "Some of these results are doubtful; see the notes after them.", "structure": {"cell": {"a": 10.742, "b": 6.556, "c": 9.73}, "sites": [["Rb", "4c", 0.1695, 0.25, 0.0272], ["I", "4c", 0.1253, 0.25, 0.5443], ["I", "4c", 0.3428, 0.25, 0.3468], ["I", "4c", 0.4228, 0.25, 0.7625]], "relaxed_in": "r²SCAN+rVV10", "starting_structure": "a calculated one from the Materials Project"}, "values": {"conductivity_W_per_m_K": 0.27, "conductivity_by_axis_W_per_m_K": {"a": 0.3, "b": 0.23, "c": 0.28}, "isotopically_pure_conductivity_W_per_m_K": 0.27, "conductivity_in_100_nm_grains_W_per_m_K": 0.25, "conductivity_by_axis_within_one_100_nm_grain_W_per_m_K": {"a": 0.28, "b": 0.21, "c": 0.26}, "frequency_below_which_heat_is_carried_in_100_nm_grains_cm-1": {"50%": 21, "90%": 54}, "percent_of_heat_by_the_lowest_three_branches_in_100_nm_grains": 61, "lattice_thermal_diffusivity_mm2_per_s": 0.28, "isochoric_heat_capacity_MJ_per_m3_K": 0.96, "heat_carriers": {"median_free_path_nm": 5.3, "median_speed_km_per_s": 0.97, "median_lifetime_ps": 4.8, "percent_of_heat_capacity_that_carries_half_the_heat": 1.7}, "frequency_below_which_heat_is_carried_cm-1": {"50%": 19, "90%": 52}, "percent_of_heat_by_frequency_cm-1": {"0 to 10": 18, "10 to 20": 33, "20 to 30": 22, "30 to 40": 9, "40 to 50": 6, "50 to 60": 4, "60 to 70": 3, "over 70": 5}, "percent_of_heat_by_branch": {"1": 21, "2": 19, "3": 24, "4": 5, "5": 2, "6": 2, "7 to 48": 26}, "modes_that_carry_the_most_heat": [{"branch": 3, "at": "q = (1/7, 1/9, 0)", "equivalent_wavevectors": 4, "frequency_cm-1": 15, "speed_km_per_s": 2.0, "lifetime_ps": 13, "percent_of_heat": 2.5}, {"branch": 3, "at": "q = (1/7, 1/9, 1/7)", "equivalent_wavevectors": 8, "frequency_cm-1": 18, "speed_km_per_s": 1.8, "lifetime_ps": 7.7, "percent_of_heat": 2.3}, {"branch": 3, "at": "q = (0, 0, 1/7)", "equivalent_wavevectors": 2, "frequency_cm-1": 10, "speed_km_per_s": 1.9, "lifetime_ps": 20, "percent_of_heat": 1.9}, {"branch": 3, "at": "q = (1/7, 0, 0)", "equivalent_wavevectors": 2, "frequency_cm-1": 10, "speed_km_per_s": 2.1, "lifetime_ps": 18, "percent_of_heat": 1.9}, {"branch": 3, "at": "q = (0, 1/9, 1/7)", "equivalent_wavevectors": 4, "frequency_cm-1": 14, "speed_km_per_s": 1.9, "lifetime_ps": 10, "percent_of_heat": 1.8}, {"branch": 3, "at": "q = (0, 1/9, 0)", "equivalent_wavevectors": 2, "frequency_cm-1": 11, "speed_km_per_s": 2.0, "lifetime_ps": 13, "percent_of_heat": 1.7}, {"branch": 3, "at": "q = (1/7, 0, 1/7)", "equivalent_wavevectors": 4, "frequency_cm-1": 15, "speed_km_per_s": 2.0, "lifetime_ps": 8.8, "percent_of_heat": 1.6}, {"branch": 1, "at": "q = (1/7, 0, 0)", "equivalent_wavevectors": 2, "frequency_cm-1": 5, "speed_km_per_s": 1.2, "lifetime_ps": 40, "percent_of_heat": 1.4}], "heat_capacity_weighted_anharmonic_linewidth_percent_of_frequency": 6.4, "cubic_forces_at_classical_thermal_displacements_percent_of_harmonic": 28, "four_phonon_percent_of_heat_carrying_phonons_scattering": 14, "tunnelling_percent_of_conductivity": 33}, "ground_state": {"method": "r²SCAN+rVV10", "program": "dft", "energy_above_hull_meV_per_atom": 0, "magnetic_order": "none"}, "notes_on_the_results": {"notes": ["The conductivity would be 12% higher without four-phonon scattering, and unchanged in the relaxation-time approximation.", "Our own correction for the longest sound waves, which phono3py's mesh samples poorly, gives 7% of the conductivity.", "The grains' walls are taken to scatter every phonon. The conductivity in grains includes 0.09 W/(m K) of tunnelling, which was calculated again with the walls' scattering added to the modes' widths. The values by axis within one grain include tunnelling.", "Tunnelling isn't calculated again for the mean values without four-phonon scattering and with one isotope of each element, but is held at 0.09 W/(m K).", "By the fitted force constants, the lowest optical mode at Γ is 30 cm⁻¹, moving the atoms mostly along b, with 60% of its kinetic energy on I (50% on I2) and 40% on Rb; and the lowest mode of the waves that double the cell, at q = (0, 0, 1/2), is 17 cm⁻¹, moving the atoms mostly along b, with 79% of its kinetic energy on I (33% on I2 and 23% on I1) and 21% on Rb. Under 40 cm⁻¹ the fit can be off by tens of cm⁻¹, and can hide a weak instability. A mode can be low because its atoms are heavy, so these shares needn't show which atom is held most loosely.", "At 300 K its phonons are strongly damped. Heat then also shifts their frequencies, which is left out, and can change the value by a third or more.", "A separate calculation of its harmonic spectrum, by frozen waves, found no imaginary mode at its own wavevectors."]}, "run_times": {"this_property": ["Drawing of randomly displaced supercells: 2 s on 4 vCPUs (AMD EPYC).", "r²SCAN+rVV10 single point, 90 runs: from 10 s (48 atoms, 4 k-points) to 72 s (80 atoms, 9 k-points) on 16 vCPUs (AMD EPYC), summing to 37 min.", "r²SCAN DFPT permittivity and Born charges with their ground state (16 atoms, 24 k-points, further k-points of its own for the field's response): 27 s on 16 vCPUs (AMD EPYC).", "phono3py and FourPhonon, phonon Boltzmann transport with three-phonon scattering and randomly sampled four-phonon processes, after a fit of force constants to given forces (16 atoms, 441 three-phonon q-points): 3.6 min on 16 vCPUs (AMD EPYC).", "Together these used 11 vCPU-hours."]}}